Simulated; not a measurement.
{"material": "amorphous SiO₂/largely crystalline HfO₂ with an oxide layer of 75% Gd and 25% V", "family": "dipole layers between amorphous silica and largely crystalline hafnia", "design": {"dopant": "V", "codopant": "Gd", "share": 75}, "added_cations_1e14_per_cm2": {"Gd": 5.44, "V": 1.81}, "method": "Learned potentials made this structure. NEP89 quenched the two films, and PET-MAD relaxed them, and then, with every mass set to 25 u, melted the middle of the stack at 5000 K, held it at 3200 K for 4.5 ps, cooled it to 1400 K in 9 ps and then to 100 K, and relaxed it. r²SCAN in VASP at 420 eV (PAW, Γ point, dipole correction) then relaxed it for up to 12 steps, towards 0.12 eV/Å. Atoms tagged 0 stayed where the potentials put them, and those tagged 2 moved as one body. A threshold shift is the vacuum step of a blank, which is the same stack with a layer of HfO₂, less this stack's. The learned potential is poor for open 4f shells, so it melted Y in place of Gd, and only the DFT relaxation tells the two apart. There Gd is trivalent, with its 4f electrons held in the core, so their levels are left out of the gap. Our DFT code has no PAW file of Eu, Gd or Yb with 4f in the core, so VASP calculated these cells. The undoped ones are our DFT code's.", "check_against_measurements": "This method missed its check: for six elements, differences between mean shifts were 0.32 V off, where 0.25 was allowed and predicting no change gives 0.44. That supports a large change's direction, and not its size. The other quantities are unchecked. Measured with Gd alone, in other stacks: about −0.35 V from a cap of unknown dose, though +0.11 V without the gate's silicon overlayer (Caraveo-Frescas et al., Applied Physics Letters, 2012). No measured shift was compared for V.", "limits": "There is no silicon channel, gate metal or fixed charge, and the layer was put at the interface by hand. The potentials have no explicit long-range electrostatics. PET-MAD's energies favour large dipoles more than r²SCAN's do, so it probably exaggerates differences between layers. The slab's free faces can set its gap. The melt's height is fixed by an assumed volume for each oxide, which the added thickness mostly repeats.", "note": "This is one small glass. Its step scatters from glass to glass by 0.6 to 1.2 V, depending on the layer, so only the mean of many is a prediction. A state's shares are of its weight inside VASP's PAW spheres, and another division would give other shares.", "zero_of_the_shifts": "The blank only adds HfO₂ to HfO₂, which should shift nothing, yet its vacuum step lies 0.26 ± 0.05 V from that of the stack with no layer, for an unknown cause. So the zero of these shifts is unsure by about that much, and those from the blank were mostly more negative than the measured ones.", "threshold_shift_of_all_cells_V": {"mean": -0.349, "standard_error": 0.066, "cells": 128, "mean_from_the_stack_with_no_layer": -0.084}, "r2SCAN": {"vacuum_step_hafnia_less_silica_eV": -2.166, "slab_gap_eV": 2.267, "highest_filled_state_shares": {"O": 0.96, "Si": 0.01, "Hf": 0.0, "Gd": 0.03, "V": 0.0}, "lowest_empty_state_shares": {"O": 0.18, "Si": 0.01, "Hf": 0.01, "Gd": 0.03, "V": 0.78}, "threshold_shift_V": 1.2, "largest_force_left_eV_per_angstrom": 0.243, "dopants": {"Gd": {"effective_coordination_number": 5.12, "oxygen_bond_angstrom": 2.283, "share_of_its_oxygens_on_Si": 0.61, "share_of_its_oxygens_on_Hf": 0.3}, "V": {"effective_coordination_number": 3.9, "oxygen_bond_angstrom": 1.72, "share_of_its_oxygens_on_Si": 0.12, "share_of_its_oxygens_on_Hf": 0.38}}, "Si_O_Si_bridges": 41, "oxygens_on_one_Si": 14, "O_O_bonds": 0}, "HSE06_on_that_structure": {"slab_gap_eV": 3.559}, "structure_from_the_learned_potentials": {"cell_angstrom": [10.5, 10.5, 29.0], "elements": "O Si Si Si O O O Si O O O O O O O Si O O Si Si O O Si O O Si O O Si O Si O Si O Si O O O Si O O O O O Si Si O O O Si O O O O Si O O Si O O O O O Si O Si O Si Si Si O O O O Hf O O O Hf Hf O Hf O Hf Hf O O Hf O O O O Hf O O O O Hf Hf O O O Hf O O Hf O O O O Hf O Hf Hf O O Hf Hf Hf O O O O O O O O O Hf O O Hf Hf Hf Hf O O O O Hf O O O O O O Gd O O O O Gd O O O Gd O V Gd V Gd Gd O O O O", "tags": "0001010110010101001110110111000101111000000100001001010101111010110001011212121111122222121211121222222211212221121212112122121111212212112221111111111111111111111111", "positions_angstrom": [[7.743, 0.365, 5.431], [9.655, 6.299, 8.05], [7.18, 1.645, 6.306], [8.655, 6.79, 10.944], [1.966, 5.513, 5.633], [2.761, 3.946, 9.581], [10.245, 7.582, 7.265], [2.199, 9.308, 10.263], [1.378, 0.123, 10.765], [6.762, 8.245, 5.237], [7.498, 1.3, 7.884], [9.624, 10.32, 9.707], [8.402, 5.485, 7.399], [5.294, 0.392, 12.78], [0.429, 5.288, 7.971], [9.063, 10.192, 13.845], [3.124, 0.401, 6.657], [3.268, 7.054, 7.395], [5.399, 9.5, 16.634], [3.118, 4.328, 11.11], [9.168, 6.844, 9.436], [9.973, 4.476, 5.68], [5.578, 6.112, 10.986], [5.344, 7.176, 12.127], [5.882, 6.712, 7.224], [1.077, 6.736, 11.922], [8.486, 8.35, 11.382], [7.149, 10.148, 10.028], [1.796, 0.036, 7.527], [5.55, 1.588, 6.107], [4.544, 6.226, 7.982], [1.471, 7.944, 10.854], [3.195, 3.532, 8.074], [9.968, 6.21, 11.754], [2.468, 2.197, 13.332], [2.746, 0.588, 13.236], [7.257, 3.717, 16.138], [1.057, 1.199, 8.422], [6.973, 10.341, 8.433], [4.412, 6.795, 5.097], [4.245, 4.676, 7.6], [9.366, 8.758, 5.245], [4.045, 2.17, 8.182], [4.693, 4.746, 11.315], [7.913, 9.271, 5.826], [8.308, 4.665, 6.002], [7.144, 5.593, 5.198], [2.264, 9.379, 8.573], [2.873, 2.986, 11.998], [2.872, 6.86, 5.818], [5.365, 10.351, 8.075], [4.918, 6.516, 9.533], [7.734, 9.245, 7.474], [3.611, 9.559, 11.054], [6.051, 6.814, 5.612], [10.272, 2.257, 10.623], [7.751, 3.126, 5.976], [8.544, 9.87, 10.828], [0.904, 2.399, 13.716], [3.764, 8.832, 13.625], [1.196, 7.094, 13.488], [1.903, 3.441, 7.062], [7.261, 5.921, 10.961], [0.908, 4.65, 6.539], [2.056, 5.469, 11.579], [3.951, 10.063, 12.577], [0.64, 10.018, 6.556], [0.274, 8.526, 6.065], [4.538, 0.976, 7.225], [0.314, 0.96, 9.863], [1.712, 7.989, 5.427], [8.881, 0.276, 12.19], [7.342, 3.079, 13.381], [2.091, 5.837, 22.082], [9.786, 2.271, 19.739], [10.064, 2.342, 21.875], [3.636, 4.183, 17.137], [2.092, 9.338, 22.084], [4.754, 2.507, 19.803], [5.037, 5.87, 19.722], [6.032, 2.405, 18.308], [9.945, 5.743, 19.648], [1.63, 7.678, 16.403], [3.558, 9.336, 23.482], [6.222, 0.593, 22.38], [7.338, 2.344, 22.083], [4.81, 5.842, 21.898], [6.222, 7.591, 22.38], [8.737, 7.395, 19.508], [4.853, 0.59, 23.855], [6.14, 8.094, 16.226], [7.668, 4.093, 23.899], [9.604, 9.25, 19.709], [6.101, 4.103, 20.216], [8.557, 0.576, 19.996], [7.335, 9.343, 22.085], [0.695, 7.608, 20.185], [3.558, 2.336, 23.482], [8.815, 2.342, 23.463], [10.107, 7.592, 23.829], [7.666, 0.594, 23.898], [10.063, 5.841, 21.875], [3.557, 5.836, 23.48], [4.81, 9.342, 21.899], [8.727, 4.016, 19.903], [1.684, 0.589, 18.281], [2.41, 7.586, 23.898], [1.134, 5.79, 18.376], [2.41, 4.087, 23.898], [4.853, 7.588, 23.855], [0.978, 0.587, 22.363], [9.444, 4.306, 14.511], [1.816, 7.796, 18.387], [0.978, 4.086, 22.36], [5.627, 9.527, 18.265], [2.409, 0.586, 23.903], [7.43, 4.029, 18.267], [8.815, 5.84, 23.462], [2.07, 3.972, 18.583], [3.606, 4.337, 19.807], [10.108, 4.088, 23.831], [8.206, 9.375, 18.109], [10.105, 0.591, 23.83], [4.853, 4.09, 23.856], [5.926, 7.616, 20.318], [4.811, 2.343, 21.899], [5.699, 0.588, 20.192], [7.599, 9.636, 14.131], [4.595, 9.112, 19.857], [3.659, 7.256, 19.15], [2.092, 2.335, 22.084], [7.797, 7.382, 17.513], [0.977, 7.588, 22.36], [8.814, 9.341, 23.463], [7.155, 0.62, 18.44], [7.337, 5.842, 22.083], [0.781, 3.993, 20.225], [8.57, 2.148, 17.975], [7.668, 7.591, 23.897], [6.222, 4.092, 22.381], [10.063, 9.341, 21.875], [1.377, 4.375, 15.84], [0.675, 0.697, 20.132], [8.894, 5.441, 17.863], [9.022, 1.261, 14.495], [3.363, 2.837, 14.583], [5.278, 7.274, 14.209], [3.078, 1.986, 18.849], [0.446, 9.37, 18.242], [0.635, 2.52, 18.095], [3.768, 5.668, 14.851], [9.514, 2.569, 12.574], [2.861, 9.618, 19.032], [6.961, 5.754, 14.28], [6.312, 0.357, 16.382], [10.49, 2.348, 15.849], [10.434, 9.494, 14.159], [3.093, 4.316, 15.548], [2.003, 9.385, 14.947], [7.686, 4.293, 14.594], [6.592, 1.057, 14.305], [0.181, 6.387, 15.286], [1.365, 0.714, 16.299], [3.88, 9.611, 16.222], [8.973, 7.338, 16.046], [6.322, 5.813, 18.164]]}, "structure_after_r2SCAN": {"cell_angstrom": [10.5, 10.5, 29.0], "elements": "O Si Si Si O O O Si O O O O O O O Si O O Si Si O O Si O O Si O O Si O Si O Si O Si O O O Si O O O O O Si Si O O O Si O O O O Si O O Si O O O O O Si O Si O Si Si Si O O O O Hf O O O Hf Hf O Hf O Hf Hf O O Hf O O O O Hf O O O O Hf Hf O O O Hf O O Hf O O O O Hf O Hf Hf O O Hf Hf Hf O O O O O O O O O Hf O O Hf Hf Hf Hf O O O O Hf O O O O O O Gd O O O O Gd O O O Gd O V Gd V Gd Gd O O O O", "tags": "0001010110010101001110110111000101111000000100001001010101111010110001011212121111122222121211121222222211212221121212112122121111212212112221111111111111111111111111", "positions_angstrom": [[7.743, 0.365, 5.431], [9.655, 6.299, 8.05], [7.18, 1.645, 6.306], [8.656, 6.778, 10.937], [1.966, 5.513, 5.633], [2.762, 3.973, 9.577], [10.245, 7.582, 7.265], [2.138, 9.292, 10.223], [1.253, 0.059, 10.745], [6.762, 8.245, 5.237], [7.498, 1.3, 7.884], [9.548, 10.321, 9.614], [8.402, 5.485, 7.399], [5.142, 0.42, 12.707], [0.429, 5.288, 7.971], [8.878, 10.237, 13.697], [3.124, 0.401, 6.657], [3.268, 7.054, 7.395], [5.37, 9.429, 16.42], [3.117, 4.346, 11.103], [9.19, 6.84, 9.442], [9.973, 4.476, 5.68], [5.586, 6.12, 10.97], [5.397, 7.212, 12.09], [5.882, 6.712, 7.224], [1.054, 6.728, 11.92], [8.522, 8.346, 11.361], [7.09, 10.089, 10.016], [1.796, 0.036, 7.527], [5.55, 1.588, 6.107], [4.544, 6.226, 7.982], [1.451, 7.924, 10.853], [3.195, 3.532, 8.074], [9.957, 6.165, 11.75], [2.398, 2.17, 13.256], [2.605, 0.567, 13.096], [6.99, 3.573, 15.945], [1.057, 1.199, 8.422], [6.973, 10.341, 8.433], [4.412, 6.795, 5.097], [4.245, 4.676, 7.6], [9.366, 8.758, 5.245], [4.045, 2.17, 8.182], [4.684, 4.772, 11.34], [7.913, 9.271, 5.826], [8.308, 4.665, 6.002], [7.144, 5.593, 5.198], [2.264, 9.379, 8.573], [2.876, 2.996, 11.974], [2.872, 6.86, 5.818], [5.365, 10.351, 8.075], [4.908, 6.51, 9.532], [7.734, 9.245, 7.474], [3.579, 9.634, 10.885], [6.051, 6.814, 5.612], [10.234, 2.261, 10.536], [7.751, 3.126, 5.976], [8.506, 9.849, 10.764], [0.843, 2.459, 13.625], [3.522, 8.756, 13.316], [1.121, 7.105, 13.492], [1.903, 3.441, 7.062], [7.265, 5.907, 10.939], [0.908, 4.65, 6.539], [2.053, 5.471, 11.613], [3.829, 10.075, 12.43], [0.64, 10.018, 6.556], [0.274, 8.526, 6.065], [4.538, 0.976, 7.225], [0.253, 0.938, 9.812], [1.712, 7.989, 5.427], [8.778, 0.326, 12.071], [7.226, 3.207, 13.191], [1.833, 5.768, 21.839], [9.56, 2.202, 19.536], [9.806, 2.272, 21.632], [3.688, 4.174, 17.058], [1.834, 9.268, 21.842], [4.512, 2.459, 19.573], [4.814, 5.794, 19.48], [5.828, 2.331, 18.13], [9.736, 5.648, 19.42], [1.567, 7.631, 16.286], [3.3, 9.267, 23.239], [5.964, 0.524, 22.137], [7.08, 2.275, 21.84], [4.552, 5.773, 21.655], [5.964, 7.522, 22.138], [8.564, 7.297, 19.292], [4.595, 0.521, 23.612], [6.152, 8.027, 16.104], [7.41, 4.024, 23.656], [9.392, 9.185, 19.501], [5.858, 4.038, 19.995], [8.356, 0.515, 19.81], [7.077, 9.273, 21.842], [0.475, 7.54, 19.992], [3.3, 2.266, 23.239], [8.557, 2.272, 23.22], [9.849, 7.522, 23.587], [7.408, 0.525, 23.655], [9.805, 5.771, 21.632], [3.299, 5.767, 23.237], [4.552, 9.272, 21.656], [8.502, 3.946, 19.696], [1.474, 0.521, 18.114], [2.152, 7.516, 23.655], [0.916, 5.742, 18.167], [2.152, 4.017, 23.655], [4.595, 7.518, 23.612], [0.72, 0.517, 22.12], [9.325, 4.291, 14.51], [1.619, 7.746, 18.237], [0.72, 4.017, 22.117], [5.409, 9.502, 18.057], [2.151, 0.516, 23.66], [7.208, 3.946, 18.073], [8.557, 5.771, 23.22], [1.845, 3.903, 18.32], [3.369, 4.279, 19.574], [9.85, 4.019, 23.588], [7.982, 9.293, 17.981], [9.847, 0.522, 23.588], [4.595, 4.02, 23.613], [5.701, 7.537, 20.091], [4.553, 2.274, 21.656], [5.474, 0.524, 19.986], [7.407, 9.721, 14.001], [4.397, 9.033, 19.622], [3.462, 7.202, 18.935], [1.834, 2.266, 21.841], [7.684, 7.296, 17.33], [0.719, 7.518, 22.117], [8.556, 9.271, 23.22], [6.948, 0.559, 18.285], [7.079, 5.772, 21.84], [0.568, 3.931, 19.979], [8.353, 2.085, 17.8], [7.41, 7.522, 23.654], [5.964, 4.023, 22.138], [9.805, 9.272, 21.632], [1.361, 4.166, 15.992], [0.455, 0.618, 19.95], [8.715, 5.311, 17.625], [8.855, 1.31, 14.337], [3.344, 2.699, 14.542], [5.016, 7.317, 14.153], [2.86, 1.945, 18.601], [0.239, 9.31, 18.06], [0.415, 2.41, 17.948], [3.551, 5.577, 14.702], [9.421, 2.659, 12.446], [2.68, 9.558, 18.785], [6.822, 5.799, 14.294], [6.234, 0.322, 16.25], [10.336, 2.274, 15.719], [10.25, 9.545, 13.992], [3.068, 4.188, 15.494], [1.814, 9.271, 14.713], [7.546, 4.314, 14.497], [6.416, 1.188, 14.207], [0.117, 6.231, 15.292], [1.257, 0.626, 16.145], [3.93, 9.382, 15.783], [8.994, 7.366, 15.986], [6.162, 5.744, 17.984]]}, "run_times": ["melt and quench of 2 cells with the learned potential PET-MAD, 64 runs (166 atoms): 2,123 to 7,068 s each on 4 vCPUs (AMD EPYC, Intel Xeon).", "r²SCAN relaxation in VASP, 128 runs (166 atoms): 1,186 to 7,533 s each on 16 vCPUs (AMD EPYC, Intel Xeon).", "HSE06 single point in VASP, 4 runs (166 atoms): 1,596 to 2,105 s each on 16 vCPUs (AMD EPYC)."]}